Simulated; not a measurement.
{"formula": "RbNp2Cl8", "space_group": "P-1", "property": "relaxed structure and formation energy", "method": {"name": "r²SCAN+U (U = 1 eV on Np)", "program": "dft", "known_error": "On 18 oxides and halides of Np and Pu in our tests, each left out of the fit of its elements' energies, it missed measured formation enthalpies by 0.04 eV per atom on average, but, partly against estimated enthalpies, it put some halides 0.05 to 0.27 too low."}, "notes": ["A learned potential took the relaxation's first steps, and DFT finished it. No distortion of lower symmetry was looked for, except any that an order of spins or orbitals brings, so the crystal may be unstable against one.", "The values with spin–orbit coupling rest on a further run, with no atom moved and the spins started along c. All the others leave it out.", "The hull is built from a list of measured and predicted phases of these elements, in the same method. Most of those were relaxed by a learned potential and then loosely by DFT, which in a few left the potential's cell as it was.", "The energies of the metals with a U, and of O₂, F₂ and Cl₂, each have a shift that is fitted to measured formation enthalpies.", "In our tests on halides, partly against estimated enthalpies, the method favoured trivalent Np too much, by up to 0.25 eV per atom, which bears on the energy above the hull.", "The states at the Fermi level are averaged over about 0.1 eV.", "A label such as Cl1 counts that element's sites, in the structure's order.", "The formation energy is relative to bcc Rb, Np's fitted energy and Cl₂'s fitted energy.", "Our list of phases has no other structure of this formula, so none was compared.", "The moments on neptunium are the spins alone, without the orbital moment, which opposes the spin and is usually as large or larger. The real moments on neptunium, and their order, may be quite different, or they may vanish.", "Neptunium has no stable isotope, so this crystal is radioactive.", "The formation energy isn't corrected for spin–orbit coupling.", "r²SCAN+U can choose the wrong magnetic order, or give one to a crystal that really has none."], "caution": "Some of these results are doubtful; see the notes after them.", "values": {"formation_energy_eV_per_atom": -2.253, "energy_above_hull_meV_per_atom": 25, "band_gap_eV": 0.0, "states_at_fermi_level_per_eV_per_atom": 0.45, "unenhanced_sommerfeld_coefficient_mJ_per_K2_per_mol_of_atoms": 1.06, "density_g_per_cm3": 4.79, "volume_Å3_per_atom": 26.6, "magnetic_order": "ferromagnetic", "kind_of_order_is_decided_in_this_method": false, "net_moment_μB_per_formula_unit": 7.0, "band_gap_with_spin_orbit_eV": 0.0, "states_at_fermi_level_with_spin_orbit_per_eV_per_atom": 0.54, "dimensions_of_bonding": 3, "is_polar": false, "nearest_neighbours_Å": {"Np–Cl": 2.74, "Rb–Cl": 3.34}, "neighbours": {"Rb": "10 Cl at 3.34 to 3.56 Å [2 more Cl at 4.14 Å]", "Np": "8 Cl at 2.74 to 2.97 Å", "Cl1": "2 Np at 2.74 and 2.97 Å (147° apart) and 1 Rb at 3.34 Å", "Cl2": "2 Np at 2.76 and 2.80 Å (109° apart) and 1 Rb at 3.45 Å", "Cl3": "2 Np at 2.79 and 2.80 Å (110° apart) and 1 Rb at 3.47 Å", "Cl4": "2 Np at 2.78 and 2.92 Å (111° apart) and 2 Rb at 3.43 and 3.56 Å"}, "lowest_mixture_of_other_formulas": [{"formula": "Rb2NpCl6", "space_group": "P2_1/c", "share_of_atoms": 0.409, "formation_energy_eV_per_atom": -2.239, "structure_is_from": "Alexandria"}, {"formula": "NpCl3", "space_group": "P6_3/m", "share_of_atoms": 0.364, "formation_energy_eV_per_atom": -2.461, "structure_is_from": "the Materials Project"}, {"formula": "NpCl4", "space_group": "C2/m", "share_of_atoms": 0.227, "formation_energy_eV_per_atom": -2.055, "structure_is_by_analogy": true}], "energy_above_that_mixture_meV_per_atom": 25}, "structure": {"cell": {"a": 5.479, "b": 7.408, "c": 7.906, "alpha": 112.44, "beta": 94.07, "gamma": 96.25}, "sites": [["Rb", "1a", 0, 0, 0], ["Np", "2i", 0.4895, 0.673, 0.3172], ["Cl", "2i", 0.0079, 0.7048, 0.2308], ["Cl", "2i", 0.2244, 0.3871, 0.4124], ["Cl", "2i", 0.3705, 0.9395, 0.6501], ["Cl", "2i", 0.4645, 0.6902, 0.9536]], "relaxed_in": "r²SCAN+U (U = 1 eV on Np)", "before_relaxation": {"source": "a calculated one from the Open Quantum Materials Database", "space_group": "C2/m", "cell": {"a": 8.503, "b": 12.773, "c": 5.42, "beta": 99.79}, "sites": [["Rb", "2a", 0, 0, 0], ["Np", "4h", 0, 0.3221, 0.5], ["Cl", "4g", 0, 0.2661, 0], ["Cl", "4i", 0.4027, 0, 0.2244], ["Cl", "8j", 0.1896, 0.1383, 0.5717]]}}, "notes_on_the_results": {"notes": ["The crystal's relaxation began in space group C2/m with 11 atoms in the primitive cell, and didn't keep that symmetry.", "Through its 8 Cl, Np shares edges with 3 Np, and corners with 2 Np. That count leaves out Rb.", "The NpCl₄ in the mixture lies 8 meV per atom below a measured form, which is in space group I4_1/amd (COD 4031207).", "The magnetic order is undecided, since the lowest states are too close to rank with confidence.", "Occupations of the f shells' natural orbitals, out of 1 for each spin, with U = 1 eV on Np: Np, majority 1.00 × 3, 0.57, 0.08, 0.05, 0.03 and minority 0.06, 0.04, 0.03 × 2, 0.02 × 2, 0.01. These 5f orbitals are found without spin–orbit coupling, which would mix them, so the real states are combinations of them.", "The electrons with a U may settle in several states, and this is the lowest that a search found in this cell. The orbitals with a U have less symmetry than the starting structure, and the atoms were free to follow. An order of f orbitals can distort a crystal far more here than it really does.", "Any gap is under 0.05 eV. Its Fermi level lies about 0.2 eV above a gap of about 0.6 eV, with 1 electron between them for every 11 atoms, and about 0.2 eV below a gap of about 1.6 eV, with 1 hole between them for every 11 atoms.", "The crystal comes out as a metal with its U, which suits insulators: a U favours moments, and an order of charges or orbitals that would open a gap can be missed."]}, "run_times": {"relaxation_and_ground_state": ["The learned potential PET-OMat, first guess at the structure, which DFT may not use (11 atoms): 9 s on 4 vCPUs (AMD EPYC).", "r²SCAN+U single point, 4 runs (11 atoms, 36 k-points, spin-polarised): 52 s to 2.2 min each on 4 vCPUs (Intel Xeon), summing to 5.1 min.", "r²SCAN+U single point, 45 runs (spin-polarised): from 13 s (11 atoms, 96 k-points, light settings) to 11 min (22 atoms, 48 k-points, light settings) on 16 vCPUs, summing to 82 min.", "r²SCAN+U single point, 4 runs (spin-polarised): from 3.5 min (44 atoms, 32 k-points, light settings) to 14 min (44 atoms, 96 k-points) on 32 vCPUs, summing to 37 min.", "r²SCAN+U search for the lowest filling of the orbitals, 3 runs (spin-polarised, light settings): from 33 s (11 atoms, 12 k-points) to 5.3 min (22 atoms, 6 k-points) on 4 vCPUs (Intel Xeon), summing to 7.8 min.", "r²SCAN+U relaxation, 3 runs (11 atoms, spin-polarised): from 88 s (144 k-points, 6 steps) to 33 min (140 k-points, 28 steps) on 16 vCPUs, summing to 48 min.", "r²SCAN+U relaxation (22 atoms, 80 k-points, spin-polarised, 13 steps): 15 min on 32 vCPUs (AMD EPYC).", "r²SCAN+U relaxation, with its SCF unconverged (22 atoms, 80 k-points, spin-polarised): 3.1 min on 16 vCPUs (Intel Xeon).", "r²SCAN+U single point, with its SCF unconverged, 2 runs (22 atoms, 162 k-points, spin-polarised): 8.0 to 14 min each on 16 vCPUs (Intel Xeon).", "r²SCAN+U single point with band energies, 3 runs (11 atoms, 360 k-points, spin-polarised): from 3.2 min (bands at 60 k-points) to 4.2 min (bands at 427 k-points) on 16 vCPUs (Intel Xeon), summing to 11 min.", "r²SCAN+U single point with density of states (11 atoms, 72 k-points, 576-point k-mesh for the density of states, spin-polarised): 67 s on 16 vCPUs (Intel Xeon).", "r²SCAN+U+SOC single point with density of states (11 atoms, 72 k-points, 576-point k-mesh for the density of states): 13 min on 16 vCPUs (Intel Xeon).", "Together these used 77 vCPU-hours."]}}